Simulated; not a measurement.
{"formula": "V6MoCr", "space_group": "Cmmm", "property": "Bader charges", "method": {"name": "r²SCAN, with Bader's analysis of the density", "program": "our DFT code", "known_error": "In our tests on over 100 crystals, our DFT code's and VASP's mean charges of an element differed by 0.01 e in the median, and by about 0.3 e at most, in perchlorates, where our DFT code's match a calculation with all the electrons."}, "notes": ["Sites are numbered by element in the order of the structure's list, and are given only where an element's atoms differ by 0.05 e or more.", "A Bader charge is not an oxidation state: in a salt it's usually smaller, and in an alloy it also counts how the atoms share the space.", "Our own script averages the atoms' charges, and gives any maximum of the density on a bond between two like atoms of a non-metal or metalloid to those atoms.", "Electrons between the atoms, as in an electride, count as an atom's unless the density has a maximum there.", "The remaining notes are on the crystal's structure and ground state.", "r²SCAN puts the magnetic metals Cr, Fe and Co too low in energy beside many of their compounds, so one that has been made can seem unstable, most of all where that element is among its competing phases.", "r²SCAN can give a metal moments that are too large, or that the real one lacks, and can choose the wrong order."], "values": {"mean_charges_e": {"V": 0.25, "Mo": -1.05, "Cr": -0.47}, "charges_of_unlike_sites_e": {"V1": 0.29, "V2": 0.31, "V3": 0.16}, "mean_basin_volumes_Å3": {"V": 12.3, "Mo": 18.9, "Cr": 14.4}}, "structure": {"cell": {"a": 6.008, "b": 8.62, "c": 4.137}, "sites": [["V", "4e", 0.25, 0.25, 0], ["V", "4h", 0.2523, 0, 0.5], ["V", "4j", 0, 0.2554, 0.5], ["Mo", "2a", 0, 0, 0], ["Cr", "2b", 0.5, 0, 0]], "relaxed_in": "r²SCAN", "starting_structure": "a calculated one from the Alexandria database"}, "ground_state": {"method": "r²SCAN", "program": "our DFT code", "energy_above_hull_meV_per_atom": 35, "magnetic_order": "antiferromagnetic"}, "run_times": {"this_property": ["Our DFT code, r²SCAN single point with Bader charges (16 atoms, 432 k-points, spin-polarised): 2.2 min on 16 vCPUs (AMD EPYC)."]}}